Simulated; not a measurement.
{"formula": "LiPaTiSe4", "space_group": "Imma", "property": "relaxed structure and formation energy", "method": {"name": "r²SCAN+rVV10", "program": "dft", "known_error": "On compounds of Pa to Cm in our tests, with or without rVV10, it missed over 50 measured formation enthalpies by 0.07 to 0.08 eV per atom and 147 volumes by 2.2% on average. Its competing phases and elements may have used any of our builds. Put on one zero, their energies agreed within 0.13 meV per atom in nine of ten, but about one magnetic run in fifty ended in another state."}, "notes": ["A learned potential took the relaxation's first steps, and DFT finished it. No distortion of lower symmetry was looked for, except any that an order of spins or orbitals brings, so the crystal may be unstable against one.", "The values with spin–orbit coupling rest on a further run, with no atom moved and the spins started along c. All the others leave it out. With Pa to Cm we haven't tested the coupling's effect on the formation energy against measurement, and it can differ much between functionals and between programs.", "The hull is built from a list of measured and predicted phases of these elements, in the same method. Most of those were relaxed by a learned potential and then loosely by DFT, which in a few left the potential's cell as it was.", "In our tests the cohesive energies of 22 transition metals missed by 0.4 eV per atom on average, and a compound carries its elements' errors in proportion.", "In our tests the cohesive energies of Th to Cm missed by up to 1 eV per atom.", "The states at the Fermi level are averaged over about 0.1 eV.", "A label such as Se1 counts that element's sites, in the structure's order.", "Our list of phases has no other structure of this formula, so none was compared.", "Few compounds of Pa have been made, so a missing competing phase is likelier than usual.", "A partly filled 5f shell has several states in r²SCAN, and a calculation can end in one that is up to 0.1 eV per atom above the lowest, with another gap and another ranking of the magnetic orders.", "The moments on protactinium are the spins alone, without the orbital moment, which opposes the spin and is usually as large or larger. The real moments on protactinium, and their order, may be quite different, or they may vanish.", "Protactinium has no stable isotope, so this crystal is radioactive.", "r²SCAN puts the filled 5f levels of protactinium too high and the empty ones too low, which can close a gap, and then makes its magnetic order unreliable.", "Without a U, r²SCAN+rVV10 can turn an insulating sulfide or selenide with moments into a metal, as r²SCAN did GaV₄S₈ in our tests, though most such metals had no gap in HSE06 either.", "r²SCAN+rVV10 can give a metal moments that are too large, or that the real one lacks, and can choose the wrong order."], "values": {"formation_energy_eV_per_atom": -1.466, "energy_above_hull_meV_per_atom": 52, "cohesive_energy_eV_per_atom": 4.92, "band_gap_eV": 0.0, "states_at_fermi_level_per_eV_per_atom": 0.33, "unenhanced_sommerfeld_coefficient_mJ_per_K2_per_mol_of_atoms": 0.79, "density_g_per_cm3": 5.84, "volume_Å3_per_atom": 24.44, "magnetic_order": "ferromagnetic", "kind_of_order_is_decided_in_this_method": true, "net_moment_μB_per_formula_unit": 2.0, "formation_energy_with_spin_orbit_eV_per_atom": -1.473, "band_gap_with_spin_orbit_eV": 0.0, "states_at_fermi_level_with_spin_orbit_per_eV_per_atom": 0.4, "dimensions_of_bonding": 3, "is_polar": false, "nearest_neighbours_Å": {"Li–Se": 2.53, "Ti–Se": 2.65, "Pa–Se": 2.79}, "neighbours": {"Li": "4 Se (2 at 2.53 and 2 at 2.55 Å) [LiSe₄, with angles of 101, 103 and 139°]", "Pa": "6 Se (2 at 2.79 and 4 at 2.82 Å) [PaSe₆ octahedron, angles 83 to 97°]", "Ti": "6 Se (4 at 2.65 and 2 at 2.68 Å) [TiSe₆ octahedron]", "Se1": "1 Li at 2.55 Å, 2 Ti at 2.65 Å and 1 Pa at 2.79 Å", "Se2": "1 Li at 2.53 Å, 1 Ti at 2.68 Å and 2 Pa at 2.82 Å"}, "shortest_distances_of_other_pairs_Å": {"Ti–Ti": 3.82, "Pa–Ti": 3.89}, "lowest_mixture_of_other_formulas": [{"formula": "LiTiSe2", "space_group": "P-3m1", "share_of_atoms": 0.571, "formation_energy_eV_per_atom": -1.427, "structure_is_from": "the Materials Project"}, {"formula": "PaSe2", "space_group": "Pnma", "share_of_atoms": 0.429, "formation_energy_eV_per_atom": -1.637, "structure_is_by_analogy": true}], "energy_above_that_mixture_meV_per_atom": 52}, "structure": {"cell": {"a": 7.644, "b": 8.432, "c": 10.618}, "sites": [["Li", "4e", 0, 0.25, 0.6541], ["Pa", "4a", 0, 0, 0], ["Ti", "4c", 0.25, 0.25, 0.25], ["Se", "8h", 0, 0.0333, 0.2612], ["Se", "8i", 0.2446, 0.25, -0.0026]], "relaxed_in": "r²SCAN+rVV10", "before_relaxation": {"source": "a calculated one from the Alexandria database", "space_group": "Imma", "cell": {"a": 7.649, "b": 8.445, "c": 10.865}, "sites": [["Li", "4e", 0, 0.25, 0.6504], ["Pa", "4a", 0, 0, 0], ["Ti", "4c", 0.25, 0.25, 0.25], ["Se", "8h", 0, 0.0315, 0.2572], ["Se", "8i", 0.2475, 0.25, 0.0045]]}}, "notes_on_the_results": {"notes": ["Through its 4 Se, Li shares corners with 6 Pa and 6 Ti. Through its 6 Se, Pa shares edges with 2 Pa and 4 Ti, and corners with 6 Li. Through its 6 Se, Ti shares edges with 4 Pa and 2 Ti, and corners with 6 Li.", "The formation energy is relative to bcc Li, tetragonal Pa, ω-Ti (lower in r²SCAN+rVV10 than its usual form) and trigonal Se."]}, "run_times": {"relaxation_and_ground_state": ["The learned potential PET-MAD, first guess at the structure, which DFT may not use (14 atoms): 13 s on 4 vCPUs (Intel Xeon).", "r²SCAN+rVV10 single point, 2 runs (14 atoms): 26 s (3×3×3 k-mesh, spin-polarised) and 36 s (108 k-points, light settings) on 4 vCPUs (Intel Xeon).", "r²SCAN+rVV10 single point, 12 runs (spin-polarised): from 11 s (14 atoms, 108 k-points, light settings) to 35 s (28 atoms, 54 k-points, light settings) on 16 vCPUs (Intel Xeon), summing to 4.9 min.", "r²SCAN+rVV10 relaxation, 2 runs (14 atoms, spin-polarised, 6 steps): 25 s (5×5×5 k-mesh) and 42 s (72 k-points) on 16 vCPUs (Intel Xeon).", "r²SCAN+rVV10 single point (28 atoms, 64 k-points, spin-polarised, light settings): 1.9 min on 16 vCPUs (Intel Xeon).", "r²SCAN+rVV10 single point with band energies, 2 runs (14 atoms, 288 k-points, spin-polarised): 30 s (bands at 4 k-points) and 55 s (bands at 131 k-points) on 16 vCPUs (Intel Xeon).", "r²SCAN+rVV10 single point with density of states (14 atoms, 4×4×4 k-mesh, 8×8×8 k-mesh for the density of states, spin-polarised): 39 s on 16 vCPUs (Intel Xeon).", "r²SCAN+rVV10+SOC single point with density of states (14 atoms, 4×4×4 k-mesh, 8×8×8 k-mesh for the density of states): 99 s on 16 vCPUs (Intel Xeon).", "Together these used 3.2 vCPU-hours."]}}